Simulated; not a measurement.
{"material": "amorphous Al₀.₉Ti₀.₁O₁.₅₅ on 4H-SiC", "family": "amorphous insulators on GaN and silicon carbide", "design": {"channel": "4H-SiC", "host": "Al", "guest": "Ti", "share": 0.1, "nitrogen": 0}, "what": "one periodic stack of amorphous Al₀.₉Ti₀.₁O₁.₅₅ and 4H-SiC(0001), with two interfaces", "formula": "Al40Ti4C120H24O80Si120", "method": "Quenched from the melt with the learned potential PET-MAD, and partly relaxed in r²SCAN with the channel's inner planes held. The barriers use this stack's line-up, HSE06 edges for the channel, and dielectric-dependent PBE0 edges for the vibrating glass. The channel is two mirrored halves, whose backs are capped with hydrogen and face each other across a gap.", "check_against_measurements": {"summary": "Barriers for holes were compared with 18 photoemission values from three groups, mostly of simple oxides on GaN. A change of insulator within one group's values was 0.63 eV off, against 1.03 eV for predicting no change, but among the metal oxides alone it was hardly better than predicting no change. Barriers for electrons failed the same check (1.6 eV off, no better than no change), and oxynitrides, the interface's own dipole and the other properties are unchecked.", "properties": {"barrier for holes": {"bar": "missed, with an error in a change of 0.63 eV, where 0.5 was allowed and predicting no change gives 1.03", "least_change_taken_as_resolved": "0.65 eV"}}, "failed": {"barrier for electrons": "an error in a change of 1.63 eV, against a bar of 0.50 and 1.60 for predicting no change"}}, "known_limit": "Against 12 measured cases on GaN and SiC, ten of this method's conduction edges were within about 0.8 eV, as often high as low. MgO's was about 3 eV too low, and that of an oxide of Al and Ti 1.5 eV too high. So a change in the barrier for electrons between insulators was no better than predicting none.", "caveats": ["By our own rule, a cell is partly crystallised if its cations' strongest Bragg peak is over half a perfect crystal's. Glassy ones have 0.15 to 0.4 of it, and some lie between.", "The hybrid's gaps of these glasses can miss those of real films by about 2 eV either way. Silica's is 9.9 eV against a measured 8.9 (Afanas'ev and Stesmans, 2000), and MgO's barriers on GaN are 2.3 eV for holes and 0.1 for electrons, against a measured 1.2 and 2.8 (Supardan and colleagues, 2019)."], "why_null": "On GaN, this method put the conduction edge about 3 eV too low for MgO, and 1.5 eV too high for an oxide of Al and Ti, so it gives no barrier for electrons for insulators like those.", "against_photoemission": "This very pair wasn't compared. In the check's Al₂O₃ on 4H-SiC, the insulator's conduction edge over the channel's valence edge is 0.82 eV below one group's measured value, and the barrier for holes is 0.71 eV above one group's measured value. This design may miss by another amount.", "quench_ps": 13.8, "partly_crystallised": false, "strongest_bragg_peak_of_the_cations": 0.204, "barriers_ev": {"electrons": null, "holes": 3.006}, "r2scan_gap_at_one_k_point_ev": 1.494, "largest_force_left_ev_angstrom": 0.079, "structure_from_learned_potential": {"lattice_angstrom": [[9.228, 5.328, 0.0], [-9.228, 5.328, 0.0], [0.0, 0.0, 44.456]], "sites_fractional": [["Si", 0.9942, 0.5063, 0.6187], ["Si", 0.1676, 0.8378, 0.6178], ["Si", 0.9987, 0.0075, 0.6167], ["Si", 0.1679, 0.3373, 0.6155], ["Si", 0.3315, 0.6704, 0.6148], ["Si", 0.3325, 0.1732, 0.6166], ["Si", 0.496, 0.5064, 0.6125], ["Si", 0.6692, 0.8449, 0.6164], ["Si", 0.5059, 0.0089, 0.6197], ["Si", 0.6671, 0.3474, 0.6191], ["Si", 0.8275, 0.6758, 0.617], ["Si", 0.8357, 0.1778, 0.6162], ["C", 0.1629, 0.6693, 0.6027], ["C", 0.3358, 0.005, 0.6042], ["C", 0.1646, 0.1701, 0.6017], ["C", 0.3296, 0.504, 0.6004], ["C", 0.4996, 0.8396, 0.6032], ["C", 0.5006, 0.3393, 0.6024], ["C", 0.6648, 0.6748, 0.6013], ["C", 0.8351, 0.0091, 0.6018], ["C", 0.667, 0.1777, 0.6037], ["C", 0.8322, 0.509, 0.6036], ["C", 0.9992, 0.8392, 0.6039], ["C", 0.0025, 0.3435, 0.6032], ["Si", 0.1654, 0.6666, 0.5601], ["Si", 0.3342, 0.0006, 0.5609], ["Si", 0.1658, 0.1667, 0.5596], ["Si", 0.3322, 0.5004, 0.5587], ["Si", 0.5002, 0.835, 0.5603], ["Si", 0.5007, 0.3335, 0.5599], ["Si", 0.6669, 0.6685, 0.5593], ["Si", 0.8339, 0.0017, 0.5597], ["Si", 0.666, 0.1688, 0.5607], ["Si", 0.8332, 0.5013, 0.5604], ["Si", 0.9999, 0.8342, 0.5605], ["Si", 0.0005, 0.3356, 0.5602], ["C", 0.1667, 0.5, 0.5458], ["C", 0.3333, 0.8333, 0.5458], ["C", 0.1667, 1.0, 0.5458], ["C", 0.3333, 0.3333, 0.5458], ["C", 0.5, 0.6667, 0.5458], ["C", 0.5, 0.1667, 0.5458], ["C", 0.6667, 0.5, 0.5458], ["C", 0.8333, 0.8333, 0.5458], ["C", 0.6667, 1.0, 0.5458], ["C", 0.8333, 0.3333, 0.5458], ["C", 0.0, 0.6667, 0.5458], ["C", 0.0, 0.1667, 0.5458], ["Si", 0.1667, 0.5, 0.5032], ["Si", 0.3333, 0.8333, 0.5032], ["Si", 0.1667, 1.0, 0.5032], ["Si", 0.3333, 0.3333, 0.5032], ["Si", 0.5, 0.6667, 0.5032], ["Si", 0.5, 0.1667, 0.5032], ["Si", 0.6667, 0.5, 0.5032], ["Si", 0.8333, 0.8333, 0.5032], ["Si", 0.6667, 1.0, 0.5032], ["Si", 0.8333, 0.3333, 0.5032], ["Si", 0.0, 0.6667, 0.5032], ["Si", 0.0, 0.1667, 0.5032], ["C", 0.1667, 0.6667, 0.489], ["C", 0.3333, 0.0, 0.489], ["C", 0.1667, 0.1667, 0.489], ["C", 0.3333, 0.5, 0.489], ["C", 0.5, 0.8333, 0.489], ["C", 0.5, 0.3333, 0.489], ["C", 0.6667, 0.6667, 0.489], ["C", 0.8333, 0.0, 0.489], ["C", 0.6667, 0.1667, 0.489], ["C", 0.8333, 0.5, 0.489], ["C", 0.0, 0.8333, 0.489], ["C", 0.0, 0.3333, 0.489], ["Si", 0.1667, 0.6667, 0.4465], ["Si", 0.3333, 0.0, 0.4465], ["Si", 0.1667, 0.1667, 0.4465], ["Si", 0.3333, 0.5, 0.4465], ["Si", 0.5, 0.8333, 0.4465], ["Si", 0.5, 0.3333, 0.4465], ["Si", 0.6667, 0.6667, 0.4465], ["Si", 0.8333, 0.0, 0.4465], ["Si", 0.6667, 0.1667, 0.4465], ["Si", 0.8333, 0.5, 0.4465], ["Si", 0.0, 0.8333, 0.4465], ["Si", 0.0, 0.3333, 0.4465], ["C", 1.0, 0.5, 0.4325], ["C", 0.1667, 0.8333, 0.4325], ["C", 0.0, 0.0, 0.4325], ["C", 0.1667, 0.3333, 0.4325], ["C", 0.3333, 0.6667, 0.4325], ["C", 0.3333, 0.1667, 0.4325], ["C", 0.5, 0.5, 0.4325], ["C", 0.6667, 0.8333, 0.4325], ["C", 0.5, 1.0, 0.4325], ["C", 0.6667, 0.3333, 0.4325], ["C", 0.8333, 0.6667, 0.4325], ["C", 0.8333, 0.1667, 0.4325], ["Si", 1.0, 0.5, 0.3899], ["Si", 0.1667, 0.8333, 0.3899], ["Si", 0.0, 0.0, 0.3899], ["Si", 0.1667, 0.3333, 0.3899], ["Si", 0.3333, 0.6667, 0.3899], ["Si", 0.3333, 0.1667, 0.3899], ["Si", 0.5, 0.5, 0.3899], ["Si", 0.6667, 0.8333, 0.3899], ["Si", 0.5, 1.0, 0.3899], ["Si", 0.6667, 0.3333, 0.3899], ["Si", 0.8333, 0.6667, 0.3899], ["Si", 0.8333, 0.1667, 0.3899], ["C", 0.1667, 0.6667, 0.3757], ["C", 0.3333, 0.0, 0.3757], ["C", 0.1667, 0.1667, 0.3757], ["C", 0.3333, 0.5, 0.3757], ["C", 0.5, 0.8333, 0.3757], ["C", 0.5, 0.3333, 0.3757], ["C", 0.6667, 0.6667, 0.3757], ["C", 0.8333, 0.0, 0.3757], ["C", 0.6667, 0.1667, 0.3757], ["C", 0.8333, 0.5, 0.3757], ["C", 0.0, 0.8333, 0.3757], ["C", 0.0, 0.3333, 0.3757], ["H", 0.1667, 0.6667, 0.3516], ["H", 0.3333, 0.0, 0.3516], ["H", 0.1667, 0.1667, 0.3516], ["H", 0.3333, 0.5, 0.3516], ["H", 0.5, 0.8333, 0.3516], ["H", 0.5, 0.3333, 0.3516], ["H", 0.6667, 0.6667, 0.3516], ["H", 0.8333, 0.0, 0.3516], ["H", 0.6667, 0.1667, 0.3516], ["H", 0.8333, 0.5, 0.3516], ["H", 0.0, 0.8333, 0.3516], ["H", 0.0, 0.3333, 0.3516], ["Si", 0.9987, 0.5005, 0.9995], ["Si", 0.1703, 0.837, 0.9994], ["Si", 0.0049, 0.0035, 0.9989], ["Si", 0.1672, 0.3361, 0.9997], ["Si", 0.3372, 0.6658, 0.0004], ["Si", 0.3384, 0.1709, 0.9992], ["Si", 0.4996, 0.4994, 0.9999], ["Si", 0.6687, 0.834, 0.0005], ["Si", 0.5015, 0.9996, 0.9998], ["Si", 0.6707, 0.3362, 1.0], ["Si", 0.8296, 0.6681, 0.9996], ["Si", 0.8374, 0.1664, 0.0007], ["C", 0.1693, 0.6688, 0.0127], ["C", 0.3349, 0.0025, 0.0139], ["C", 0.1696, 0.1693, 0.0132], ["C", 0.3346, 0.5003, 0.0142], ["C", 0.5015, 0.8335, 0.0144], ["C", 0.5038, 0.3354, 0.014], ["C", 0.6642, 0.6659, 0.0146], ["C", 0.8374, 0.9998, 0.0141], ["C", 0.6688, 0.1677, 0.0133], ["C", 0.8342, 0.5031, 0.0141], ["C", 0.0023, 0.835, 0.0128], ["C", 0.0018, 0.3357, 0.0145], ["Si", 0.1671, 0.6672, 0.0562], ["Si", 0.3334, 0.0004, 0.0564], ["Si", 0.1669, 0.167, 0.0562], ["Si", 0.3337, 0.5003, 0.0567], ["Si", 0.5002, 0.8331, 0.0567], ["Si", 0.5008, 0.3338, 0.0565], ["Si", 0.6659, 0.6662, 0.0567], ["Si", 0.8344, 0.9999, 0.0566], ["Si", 0.6669, 0.1669, 0.0563], ["Si", 0.8331, 0.5004, 0.0565], ["Si", 0.0006, 0.8338, 0.0562], ["Si", 0.0004, 0.3338, 0.0566], ["C", 0.1667, 0.5, 0.0707], ["C", 0.3333, 0.8333, 0.0707], ["C", 0.1667, 1.0, 0.0707], ["C", 0.3333, 0.3333, 0.0707], ["C", 0.5, 0.6667, 0.0707], ["C", 0.5, 0.1667, 0.0707], ["C", 0.6667, 0.5, 0.0707], ["C", 0.8333, 0.8333, 0.0707], ["C", 0.6667, 1.0, 0.0707], ["C", 0.8333, 0.3333, 0.0707], ["C", 0.0, 0.6667, 0.0707], ["C", 0.0, 0.1667, 0.0707], ["Si", 0.1667, 0.5, 0.1133], ["Si", 0.3333, 0.8333, 0.1133], ["Si", 0.1667, 1.0, 0.1133], ["Si", 0.3333, 0.3333, 0.1133], ["Si", 0.5, 0.6667, 0.1133], ["Si", 0.5, 0.1667, 0.1133], ["Si", 0.6667, 0.5, 0.1133], ["Si", 0.8333, 0.8333, 0.1133], ["Si", 0.6667, 1.0, 0.1133], ["Si", 0.8333, 0.3333, 0.1133], ["Si", 0.0, 0.6667, 0.1133], ["Si", 0.0, 0.1667, 0.1133], ["C", 0.1667, 0.6667, 0.1275], ["C", 0.3333, 0.0, 0.1275], ["C", 0.1667, 0.1667, 0.1275], ["C", 0.3333, 0.5, 0.1275], ["C", 0.5, 0.8333, 0.1275], ["C", 0.5, 0.3333, 0.1275], ["C", 0.6667, 0.6667, 0.1275], ["C", 0.8333, 0.0, 0.1275], ["C", 0.6667, 0.1667, 0.1275], ["C", 0.8333, 0.5, 0.1275], ["C", 0.0, 0.8333, 0.1275], ["C", 0.0, 0.3333, 0.1275], ["Si", 0.1667, 0.6667, 0.1699], ["Si", 0.3333, 0.0, 0.1699], ["Si", 0.1667, 0.1667, 0.1699], ["Si", 0.3333, 0.5, 0.1699], ["Si", 0.5, 0.8333, 0.1699], ["Si", 0.5, 0.3333, 0.1699], ["Si", 0.6667, 0.6667, 0.1699], ["Si", 0.8333, 0.0, 0.1699], ["Si", 0.6667, 0.1667, 0.1699], ["Si", 0.8333, 0.5, 0.1699], ["Si", 0.0, 0.8333, 0.1699], ["Si", 0.0, 0.3333, 0.1699], ["C", 1.0, 0.5, 0.184], ["C", 0.1667, 0.8333, 0.184], ["C", 0.0, 0.0, 0.184], ["C", 0.1667, 0.3333, 0.184], ["C", 0.3333, 0.6667, 0.184], ["C", 0.3333, 0.1667, 0.184], ["C", 0.5, 0.5, 0.184], ["C", 0.6667, 0.8333, 0.184], ["C", 0.5, 1.0, 0.184], ["C", 0.6667, 0.3333, 0.184], ["C", 0.8333, 0.6667, 0.184], ["C", 0.8333, 0.1667, 0.184], ["Si", 1.0, 0.5, 0.2266], ["Si", 0.1667, 0.8333, 0.2266], ["Si", 0.0, 0.0, 0.2266], ["Si", 0.1667, 0.3333, 0.2266], ["Si", 0.3333, 0.6667, 0.2266], ["Si", 0.3333, 0.1667, 0.2266], ["Si", 0.5, 0.5, 0.2266], ["Si", 0.6667, 0.8333, 0.2266], ["Si", 0.5, 1.0, 0.2266], ["Si", 0.6667, 0.3333, 0.2266], ["Si", 0.8333, 0.6667, 0.2266], ["Si", 0.8333, 0.1667, 0.2266], ["C", 0.1667, 0.6667, 0.2407], ["C", 0.3333, 0.0, 0.2407], ["C", 0.1667, 0.1667, 0.2407], ["C", 0.3333, 0.5, 0.2407], ["C", 0.5, 0.8333, 0.2407], ["C", 0.5, 0.3333, 0.2407], ["C", 0.6667, 0.6667, 0.2407], ["C", 0.8333, 0.0, 0.2407], ["C", 0.6667, 0.1667, 0.2407], ["C", 0.8333, 0.5, 0.2407], ["C", 0.0, 0.8333, 0.2407], ["C", 0.0, 0.3333, 0.2407], ["H", 0.1667, 0.6667, 0.2648], ["H", 0.3333, 0.0, 0.2648], ["H", 0.1667, 0.1667, 0.2648], ["H", 0.3333, 0.5, 0.2648], ["H", 0.5, 0.8333, 0.2648], ["H", 0.5, 0.3333, 0.2648], ["H", 0.6667, 0.6667, 0.2648], ["H", 0.8333, 0.0, 0.2648], ["H", 0.6667, 0.1667, 0.2648], ["H", 0.8333, 0.5, 0.2648], ["H", 0.0, 0.8333, 0.2648], ["H", 0.0, 0.3333, 0.2648], ["O", 0.8617, 0.2153, 0.7494], ["O", 0.0278, 0.1236, 0.7567], ["O", 0.1575, 0.7433, 0.7085], ["Al", 0.2586, 0.2175, 0.8963], ["O", 0.8435, 0.0141, 0.802], ["Al", 0.8771, 0.5049, 0.7637], ["O", 0.6134, 0.4788, 0.8614], ["O", 0.6803, 0.3895, 0.6563], ["O", 0.1193, 0.6157, 0.7682], ["O", 0.9529, 0.1826, 0.8595], ["Al", 0.8258, 0.8813, 0.6788], ["O", 0.4375, 0.6325, 0.8657], ["O", 0.0167, 0.0085, 0.9608], ["O", 0.6513, 0.6673, 0.9091], ["O", 0.7365, 0.5238, 0.7067], ["Al", 0.4954, 0.7993, 0.8407], ["O", 0.4586, 0.6948, 0.8031], ["O", 0.1855, 0.3341, 0.6529], ["O", 0.3389, 0.6623, 0.9621], ["O", 0.3334, 0.7883, 0.854], ["O", 0.1546, 0.9444, 0.7504], ["O", 0.9139, 0.6845, 0.7574], ["O", 0.796, 0.6861, 0.6539], ["Al", 0.8566, 0.9943, 0.8743], ["O", 0.4868, 0.9785, 0.9638], ["O", 0.2363, 0.0457, 0.9077], ["O", 0.1868, 0.8484, 0.9607], ["Al", 0.3115, 0.4817, 0.9404], ["Al", 0.1698, 0.1604, 0.6731], ["Al", 0.5216, 0.3213, 0.7784], ["Al", 0.4568, 0.02, 0.7912], ["Al", 0.8156, 0.4189, 0.6888], ["O", 0.3206, 0.1834, 0.6522], ["Al", 0.7448, 0.569, 0.8288], ["O", 0.0907, 0.4765, 0.8606], ["Al", 0.7285, 0.0521, 0.8248], ["O", 0.2158, 0.5126, 0.9098], ["O", 0.5429, 0.0717, 0.7572], ["Al", 0.9444, 0.1499, 0.7233], ["Al", 0.9318, 0.6653, 0.8955], ["O", 0.119, 0.1014, 0.8118], ["O", 0.0705, 0.3315, 0.8074], ["O", 0.4336, 0.5015, 0.7013], ["O", 0.8033, 0.0221, 0.7002], ["Ti", 0.6281, 0.5509, 0.677], ["Al", 0.0555, 0.3532, 0.8918], ["Al", 0.7008, 0.0841, 0.6761], ["Al", 0.1061, 0.7959, 0.7757], ["Al", 0.7959, 0.6929, 0.7291], ["O", 0.3719, 0.6721, 0.7431], ["Al", 0.3474, 0.8278, 0.9467], ["O", 0.7552, 0.7366, 0.8139], ["O", 0.1663, 0.8157, 0.654], ["O", 0.8255, 0.4909, 0.9097], ["Al", 0.2814, 0.1292, 0.8288], ["O", 0.69, 0.3593, 0.7602], ["O", 0.7736, 0.3345, 0.8576], ["Al", 0.5961, 0.649, 0.7922], ["O", 0.7143, 0.228, 0.7013], ["O", 0.2483, 0.9808, 0.8503], ["O", 0.3888, 0.4017, 0.9108], ["Al", 0.1045, 0.2317, 0.8347], ["O", 0.1858, 0.529, 0.6966], ["O", 0.5352, 0.0159, 0.656], ["Al", 0.9431, 0.1501, 0.9341], ["O", 0.9059, 0.2889, 0.9161], ["O", 0.3542, 0.1835, 0.9625], ["O", 0.6742, 0.8318, 0.9639], ["Al", 0.1303, 0.5846, 0.7282], ["Al", 0.5185, 0.544, 0.8841], ["Al", 0.323, 0.7039, 0.7785], ["O", 0.6914, 0.8705, 0.6524], ["O", 0.352, 0.8261, 0.9086], ["Al", 0.0544, 0.8265, 0.8496], ["O", 0.6858, 0.9265, 0.8553], ["Al", 0.1168, 0.8828, 0.7111], ["O", 0.9557, 0.8102, 0.9182], ["O", 0.935, 0.4735, 0.7254], ["O", 0.4321, 0.1683, 0.8048], ["Al", 0.2912, 0.9001, 0.8806], ["O", 0.8047, 0.2232, 0.8075], ["O", 0.2169, 0.0658, 0.7016], ["O", 0.6722, 0.3428, 0.9618], ["O", 0.0379, 0.8271, 0.8094], ["O", 0.5445, 0.9685, 0.8175], ["O", 0.9334, 0.8403, 0.7066], ["Ti", 0.916, 0.3887, 0.8311], ["O", 0.1006, 0.2201, 0.9084], ["Al", 0.93, 0.9163, 0.8137], ["O", 0.8468, 0.1655, 0.9647], ["Al", 0.6943, 0.2105, 0.7414], ["O", 0.9572, 0.9284, 0.8548], ["Al", 0.5076, 0.6492, 0.7259], ["O", 0.1102, 0.7562, 0.8819], ["O", 0.9851, 0.5174, 0.6574], ["Al", 0.8426, 0.3837, 0.9393], ["Ti", 0.1993, 0.1415, 0.7397], ["O", 0.4797, 0.5116, 0.6492], ["O", 0.3688, 0.2758, 0.7553], ["O", 0.1164, 0.2217, 0.7064], ["O", 0.0003, 0.0139, 0.6549], ["Al", 0.3048, 0.4943, 0.6743], ["Al", 0.2686, 0.6328, 0.8782], ["O", 0.8374, 0.9823, 0.9135], ["Al", 0.679, 0.3813, 0.8835], ["O", 0.6711, 0.7244, 0.7006], ["Al", 0.1657, 0.6651, 0.6721], ["O", 0.313, 0.6488, 0.6521], ["O", 0.8699, 0.5054, 0.8067], ["O", 0.8428, 0.1934, 0.6522], ["O", 0.2965, 0.8518, 0.7869], ["O", 0.2631, 0.2517, 0.8558], ["O", 0.6377, 0.6688, 0.7536], ["O", 0.5805, 0.4779, 0.8012], ["O", 0.8117, 0.676, 0.9637], ["O", 0.479, 0.4794, 0.9624], ["Al", 0.9385, 0.1894, 0.7833], ["O", 0.8836, 0.6539, 0.8568], ["Al", 0.5025, 0.3271, 0.9427], ["Al", 0.1148, 0.9437, 0.9369], ["Ti", 0.7748, 0.7907, 0.9355], ["O", 0.1722, 0.3479, 0.9631], ["O", 0.5416, 0.2763, 0.9079], ["O", 0.9825, 0.4952, 0.9633]]}, "structure_after_r2scan": {"lattice_angstrom": [[9.228, 5.328, 0.0], [-9.228, 5.328, 0.0], [0.0, 0.0, 44.456]], "sites_fractional": [["Si", 0.9946, 0.5001, 0.6182], ["Si", 0.1675, 0.8316, 0.6183], ["Si", 0.9986, 0.0014, 0.6165], ["Si", 0.1673, 0.3313, 0.6158], ["Si", 0.3316, 0.6648, 0.6148], ["Si", 0.3321, 0.1681, 0.6168], ["Si", 0.496, 0.5024, 0.6123], ["Si", 0.6684, 0.8399, 0.6163], ["Si", 0.5043, 0.0022, 0.6193], ["Si", 0.6661, 0.3399, 0.6183], ["Si", 0.8275, 0.6703, 0.6167], ["Si", 0.8351, 0.1723, 0.6164], ["C", 0.1637, 0.665, 0.6026], ["C", 0.3347, 0.0003, 0.6043], ["C", 0.1644, 0.1651, 0.6017], ["C", 0.3291, 0.499, 0.6004], ["C", 0.4989, 0.8341, 0.603], ["C", 0.4999, 0.3349, 0.6024], ["C", 0.6649, 0.6708, 0.6013], ["C", 0.8348, 0.0045, 0.6019], ["C", 0.6664, 0.1721, 0.6035], ["C", 0.8317, 0.5039, 0.6035], ["C", 0.9994, 0.8339, 0.6039], ["C", 0.0019, 0.3376, 0.6032], ["Si", 0.1656, 0.666, 0.5601], ["Si", 0.3339, 0.9997, 0.5609], ["Si", 0.1657, 0.1659, 0.5597], ["Si", 0.332, 0.4996, 0.5588], ["Si", 0.4999, 0.8337, 0.5602], ["Si", 0.5004, 0.3327, 0.5598], ["Si", 0.6668, 0.668, 0.5593], ["Si", 0.8339, 0.001, 0.5598], ["Si", 0.666, 0.1678, 0.5606], ["Si", 0.8331, 0.5005, 0.5603], ["Si", 1.0, 0.8333, 0.5605], ["Si", 0.0005, 0.3344, 0.5602], ["C", 0.1667, 0.5, 0.5458], ["C", 0.3333, 0.8333, 0.5458], ["C", 0.1667, 1.0, 0.5458], ["C", 0.3333, 0.3333, 0.5458], ["C", 0.5, 0.6667, 0.5458], ["C", 0.5, 0.1667, 0.5458], ["C", 0.6667, 0.5, 0.5458], ["C", 0.8333, 0.8333, 0.5458], ["C", 0.6667, 1.0, 0.5458], ["C", 0.8333, 0.3333, 0.5458], ["C", 0.0, 0.6667, 0.5458], ["C", 0.0, 0.1667, 0.5458], ["Si", 0.1667, 0.5, 0.5032], ["Si", 0.3333, 0.8333, 0.5032], ["Si", 0.1667, 1.0, 0.5032], ["Si", 0.3333, 0.3333, 0.5032], ["Si", 0.5, 0.6667, 0.5032], ["Si", 0.5, 0.1667, 0.5032], ["Si", 0.6667, 0.5, 0.5032], ["Si", 0.8333, 0.8333, 0.5032], ["Si", 0.6667, 1.0, 0.5032], ["Si", 0.8333, 0.3333, 0.5032], ["Si", 0.0, 0.6667, 0.5032], ["Si", 0.0, 0.1667, 0.5032], ["C", 0.1667, 0.6667, 0.489], ["C", 0.3333, 0.0, 0.489], ["C", 0.1667, 0.1667, 0.489], ["C", 0.3333, 0.5, 0.489], ["C", 0.5, 0.8333, 0.489], ["C", 0.5, 0.3333, 0.489], ["C", 0.6667, 0.6667, 0.489], ["C", 0.8333, 0.0, 0.489], ["C", 0.6667, 0.1667, 0.489], ["C", 0.8333, 0.5, 0.489], ["C", 0.0, 0.8333, 0.489], ["C", 0.0, 0.3333, 0.489], ["Si", 0.1667, 0.6667, 0.4465], ["Si", 0.3333, 0.0, 0.4465], ["Si", 0.1667, 0.1667, 0.4465], ["Si", 0.3333, 0.5, 0.4465], ["Si", 0.5, 0.8333, 0.4465], ["Si", 0.5, 0.3333, 0.4465], ["Si", 0.6667, 0.6667, 0.4465], ["Si", 0.8333, 0.0, 0.4465], ["Si", 0.6667, 0.1667, 0.4465], ["Si", 0.8333, 0.5, 0.4465], ["Si", 0.0, 0.8333, 0.4465], ["Si", 0.0, 0.3333, 0.4465], ["C", 1.0, 0.5, 0.4325], ["C", 0.1667, 0.8333, 0.4325], ["C", 0.0, 0.0, 0.4325], ["C", 0.1667, 0.3333, 0.4325], ["C", 0.3333, 0.6667, 0.4325], ["C", 0.3333, 0.1667, 0.4325], ["C", 0.5, 0.5, 0.4325], ["C", 0.6667, 0.8333, 0.4325], ["C", 0.5, 1.0, 0.4325], ["C", 0.6667, 0.3333, 0.4325], ["C", 0.8333, 0.6667, 0.4325], ["C", 0.8333, 0.1667, 0.4325], ["Si", 1.0, 0.5, 0.3899], ["Si", 0.1667, 0.8333, 0.3899], ["Si", 0.0, 0.0, 0.3899], ["Si", 0.1667, 0.3333, 0.3899], ["Si", 0.3333, 0.6667, 0.3899], ["Si", 0.3333, 0.1667, 0.3899], ["Si", 0.5, 0.5, 0.3899], ["Si", 0.6667, 0.8333, 0.3899], ["Si", 0.5, 1.0, 0.3899], ["Si", 0.6667, 0.3333, 0.3899], ["Si", 0.8333, 0.6667, 0.3899], ["Si", 0.8333, 0.1667, 0.3899], ["C", 0.1667, 0.6667, 0.3757], ["C", 0.3333, 0.0, 0.3757], ["C", 0.1667, 0.1667, 0.3757], ["C", 0.3333, 0.5, 0.3757], ["C", 0.5, 0.8333, 0.3757], ["C", 0.5, 0.3333, 0.3757], ["C", 0.6667, 0.6667, 0.3757], ["C", 0.8333, 0.0, 0.3757], ["C", 0.6667, 0.1667, 0.3757], ["C", 0.8333, 0.5, 0.3757], ["C", 0.0, 0.8333, 0.3757], ["C", 0.0, 0.3333, 0.3757], ["H", 0.1667, 0.6667, 0.3516], ["H", 0.3333, 0.0, 0.3516], ["H", 0.1667, 0.1667, 0.3516], ["H", 0.3333, 0.5, 0.3516], ["H", 0.5, 0.8333, 0.3516], ["H", 0.5, 0.3333, 0.3516], ["H", 0.6667, 0.6667, 0.3516], ["H", 0.8333, 0.0, 0.3516], ["H", 0.6667, 0.1667, 0.3516], ["H", 0.8333, 0.5, 0.3516], ["H", 0.0, 0.8333, 0.3516], ["H", 0.0, 0.3333, 0.3516], ["Si", 0.9968, 0.4953, 0.9993], ["Si", 0.1698, 0.833, 0.9993], ["Si", 0.0018, 0.9987, 0.9989], ["Si", 0.1669, 0.3334, 0.9994], ["Si", 0.3361, 0.6641, 0.9999], ["Si", 0.337, 0.1671, 0.9995], ["Si", 0.4987, 0.4963, 0.0], ["Si", 0.667, 0.8293, 0.0002], ["Si", 0.5008, 0.9973, 0.0004], ["Si", 0.6682, 0.3321, 0.0006], ["Si", 0.8285, 0.6626, 0.0004], ["Si", 0.8351, 0.1619, 0.0008], ["C", 0.1674, 0.6646, 0.0124], ["C", 0.3335, 0.9991, 0.0141], ["C", 0.1676, 0.1656, 0.0129], ["C", 0.334, 0.4986, 0.0141], ["C", 0.5011, 0.8306, 0.0143], ["C", 0.5022, 0.3327, 0.0143], ["C", 0.6637, 0.6627, 0.0147], ["C", 0.8351, 0.9958, 0.014], ["C", 0.6682, 0.165, 0.0138], ["C", 0.8334, 0.499, 0.0143], ["C", 0.0012, 0.8312, 0.0126], ["C", 0.0005, 0.3315, 0.0143], ["Si", 0.1668, 0.6664, 0.056], ["Si", 0.333, 0.9998, 0.0565], ["Si", 0.1664, 0.1663, 0.056], ["Si", 0.3336, 0.5001, 0.0566], ["Si", 0.5002, 0.8324, 0.0566], ["Si", 0.5006, 0.3335, 0.0567], ["Si", 0.6655, 0.6656, 0.0568], ["Si", 0.8339, 0.9991, 0.0565], ["Si", 0.6669, 0.1665, 0.0565], ["Si", 0.8331, 0.4997, 0.0566], ["Si", 0.0005, 0.8333, 0.0561], ["Si", 0.0002, 0.3331, 0.0565], ["C", 0.1667, 0.5, 0.0707], ["C", 0.3333, 0.8333, 0.0707], ["C", 0.1667, 1.0, 0.0707], ["C", 0.3333, 0.3333, 0.0707], ["C", 0.5, 0.6667, 0.0707], ["C", 0.5, 0.1667, 0.0707], ["C", 0.6667, 0.5, 0.0707], ["C", 0.8333, 0.8333, 0.0707], ["C", 0.6667, 1.0, 0.0707], ["C", 0.8333, 0.3333, 0.0707], ["C", 0.0, 0.6667, 0.0707], ["C", 0.0, 0.1667, 0.0707], ["Si", 0.1667, 0.5, 0.1133], ["Si", 0.3333, 0.8333, 0.1133], ["Si", 0.1667, 1.0, 0.1133], ["Si", 0.3333, 0.3333, 0.1133], ["Si", 0.5, 0.6667, 0.1133], ["Si", 0.5, 0.1667, 0.1133], ["Si", 0.6667, 0.5, 0.1133], ["Si", 0.8333, 0.8333, 0.1133], ["Si", 0.6667, 1.0, 0.1133], ["Si", 0.8333, 0.3333, 0.1133], ["Si", 0.0, 0.6667, 0.1133], ["Si", 0.0, 0.1667, 0.1133], ["C", 0.1667, 0.6667, 0.1275], ["C", 0.3333, 0.0, 0.1275], ["C", 0.1667, 0.1667, 0.1275], ["C", 0.3333, 0.5, 0.1275], ["C", 0.5, 0.8333, 0.1275], ["C", 0.5, 0.3333, 0.1275], ["C", 0.6667, 0.6667, 0.1275], ["C", 0.8333, 0.0, 0.1275], ["C", 0.6667, 0.1667, 0.1275], ["C", 0.8333, 0.5, 0.1275], ["C", 0.0, 0.8333, 0.1275], ["C", 0.0, 0.3333, 0.1275], ["Si", 0.1667, 0.6667, 0.1699], ["Si", 0.3333, 0.0, 0.1699], ["Si", 0.1667, 0.1667, 0.1699], ["Si", 0.3333, 0.5, 0.1699], ["Si", 0.5, 0.8333, 0.1699], ["Si", 0.5, 0.3333, 0.1699], ["Si", 0.6667, 0.6667, 0.1699], ["Si", 0.8333, 0.0, 0.1699], ["Si", 0.6667, 0.1667, 0.1699], ["Si", 0.8333, 0.5, 0.1699], ["Si", 0.0, 0.8333, 0.1699], ["Si", 0.0, 0.3333, 0.1699], ["C", 1.0, 0.5, 0.184], ["C", 0.1667, 0.8333, 0.184], ["C", 0.0, 0.0, 0.184], ["C", 0.1667, 0.3333, 0.184], ["C", 0.3333, 0.6667, 0.184], ["C", 0.3333, 0.1667, 0.184], ["C", 0.5, 0.5, 0.184], ["C", 0.6667, 0.8333, 0.184], ["C", 0.5, 1.0, 0.184], ["C", 0.6667, 0.3333, 0.184], ["C", 0.8333, 0.6667, 0.184], ["C", 0.8333, 0.1667, 0.184], ["Si", 1.0, 0.5, 0.2266], ["Si", 0.1667, 0.8333, 0.2266], ["Si", 0.0, 0.0, 0.2266], ["Si", 0.1667, 0.3333, 0.2266], ["Si", 0.3333, 0.6667, 0.2266], ["Si", 0.3333, 0.1667, 0.2266], ["Si", 0.5, 0.5, 0.2266], ["Si", 0.6667, 0.8333, 0.2266], ["Si", 0.5, 1.0, 0.2266], ["Si", 0.6667, 0.3333, 0.2266], ["Si", 0.8333, 0.6667, 0.2266], ["Si", 0.8333, 0.1667, 0.2266], ["C", 0.1667, 0.6667, 0.2407], ["C", 0.3333, 0.0, 0.2407], ["C", 0.1667, 0.1667, 0.2407], ["C", 0.3333, 0.5, 0.2407], ["C", 0.5, 0.8333, 0.2407], ["C", 0.5, 0.3333, 0.2407], ["C", 0.6667, 0.6667, 0.2407], ["C", 0.8333, 0.0, 0.2407], ["C", 0.6667, 0.1667, 0.2407], ["C", 0.8333, 0.5, 0.2407], ["C", 0.0, 0.8333, 0.2407], ["C", 0.0, 0.3333, 0.2407], ["H", 0.1667, 0.6667, 0.2648], ["H", 0.3333, 0.0, 0.2648], ["H", 0.1667, 0.1667, 0.2648], ["H", 0.3333, 0.5, 0.2648], ["H", 0.5, 0.8333, 0.2648], ["H", 0.5, 0.3333, 0.2648], ["H", 0.6667, 0.6667, 0.2648], ["H", 0.8333, 0.0, 0.2648], ["H", 0.6667, 0.1667, 0.2648], ["H", 0.8333, 0.5, 0.2648], ["H", 0.0, 0.8333, 0.2648], ["H", 0.0, 0.3333, 0.2648], ["O", 0.8504, 0.1783, 0.7491], ["O", 0.0194, 0.0881, 0.7561], ["O", 0.1424, 0.7128, 0.7076], ["Al", 0.24, 0.198, 0.8977], ["O", 0.8299, 0.9667, 0.8004], ["Al", 0.8572, 0.467, 0.7625], ["O", 0.6169, 0.4423, 0.8609], ["O", 0.6767, 0.3758, 0.6562], ["O", 0.135, 0.5945, 0.7657], ["O", 0.9061, 0.1072, 0.8538], ["Al", 0.8252, 0.8588, 0.6778], ["O", 0.4355, 0.5734, 0.8611], ["O", 0.0047, 0.9952, 0.9606], ["O", 0.6452, 0.637, 0.9083], ["O", 0.7371, 0.502, 0.7063], ["Al", 0.4947, 0.755, 0.839], ["O", 0.4613, 0.6636, 0.8012], ["O", 0.186, 0.3243, 0.653], ["O", 0.3406, 0.6634, 0.9615], ["O", 0.3245, 0.7261, 0.8536], ["O", 0.1545, 0.9143, 0.7494], ["O", 0.9153, 0.652, 0.7565], ["O", 0.796, 0.6782, 0.6538], ["Al", 0.8419, 0.937, 0.8741], ["O", 0.4902, 0.98, 0.9646], ["O", 0.2161, 0.0367, 0.91], ["O", 0.1855, 0.8421, 0.9606], ["Al", 0.3216, 0.4825, 0.9421], ["Al", 0.1694, 0.1456, 0.6734], ["Al", 0.5114, 0.2833, 0.7792], ["Al", 0.4587, 0.9899, 0.7949], ["Al", 0.8015, 0.3845, 0.6895], ["O", 0.3221, 0.1764, 0.6525], ["Al", 0.7441, 0.5325, 0.8284], ["O", 0.0919, 0.4066, 0.8599], ["Al", 0.7341, 0.0121, 0.8283], ["O", 0.2263, 0.5047, 0.9092], ["O", 0.5374, 0.0358, 0.76], ["Al", 0.9416, 0.1237, 0.723], ["Al", 0.9309, 0.6419, 0.8956], ["O", 0.109, 0.0665, 0.8132], ["O", 0.0482, 0.2864, 0.8069], ["O", 0.4369, 0.4795, 0.701], ["O", 0.8041, 0.9993, 0.6994], ["Ti", 0.6261, 0.5284, 0.6763], ["Al", 0.0556, 0.3478, 0.8983], ["Al", 0.697, 0.0531, 0.6746], ["Al", 0.1111, 0.7656, 0.775], ["Al", 0.8013, 0.67, 0.7287], ["O", 0.401, 0.6739, 0.7412], ["Al", 0.3559, 0.8353, 0.9455], ["O", 0.7577, 0.698, 0.8132], ["O", 0.1668, 0.8051, 0.6545], ["O", 0.826, 0.4694, 0.9098], ["Al", 0.271, 0.0942, 0.8307], ["O", 0.6751, 0.321, 0.759], ["O", 0.7756, 0.3, 0.8576], ["Al", 0.5994, 0.6164, 0.7913], ["O", 0.7009, 0.1943, 0.7014], ["O", 0.2497, 0.9425, 0.8502], ["O", 0.3847, 0.3752, 0.9114], ["Al", 0.0849, 0.195, 0.8361], ["O", 0.1882, 0.5118, 0.6967], ["O", 0.5322, 0.0029, 0.6552], ["Al", 0.9194, 0.1178, 0.9334], ["O", 0.8903, 0.2678, 0.9163], ["O", 0.3532, 0.1788, 0.9632], ["O", 0.6712, 0.8183, 0.9636], ["Al", 0.1135, 0.5535, 0.7267], ["Al", 0.5207, 0.5029, 0.8837], ["Al", 0.3341, 0.6859, 0.7755], ["O", 0.6907, 0.8654, 0.6527], ["O", 0.3866, 0.8574, 0.9084], ["Al", 0.0544, 0.7895, 0.849], ["O", 0.6739, 0.8587, 0.8547], ["Al", 0.1166, 0.8607, 0.7095], ["O", 0.9466, 0.7851, 0.9179], ["O", 0.9227, 0.4364, 0.7253], ["O", 0.4246, 0.1357, 0.8066], ["Al", 0.2945, 0.8474, 0.8771], ["O", 0.7842, 0.1753, 0.8066], ["O", 0.2152, 0.0446, 0.701], ["O", 0.6676, 0.3341, 0.9627], ["O", 0.0396, 0.7939, 0.8087], ["O", 0.544, 0.9367, 0.822], ["O", 0.9335, 0.8197, 0.7063], ["Ti", 0.9013, 0.3382, 0.8281], ["O", 0.0813, 0.2018, 0.9084], ["Al", 0.9274, 0.8799, 0.8134], ["O", 0.8397, 0.1557, 0.9645], ["Al", 0.6808, 0.1698, 0.7413], ["O", 0.9531, 0.8842, 0.855], ["Al", 0.5189, 0.6298, 0.7253], ["O", 0.1099, 0.7255, 0.8828], ["O", 0.9876, 0.5053, 0.6563], ["Al", 0.8312, 0.3628, 0.941], ["Ti", 0.1936, 0.1099, 0.7399], ["O", 0.4816, 0.5078, 0.6491], ["O", 0.3609, 0.2422, 0.756], ["O", 0.1156, 0.2012, 0.7071], ["O", 0.0004, 0.0017, 0.6547], ["Al", 0.3097, 0.483, 0.6741], ["Al", 0.2674, 0.558, 0.8707], ["O", 0.8249, 0.951, 0.9129], ["Al", 0.6855, 0.3506, 0.8838], ["O", 0.6725, 0.7032, 0.6995], ["Al", 0.1639, 0.6482, 0.6714], ["O", 0.3135, 0.6385, 0.652], ["O", 0.8626, 0.4634, 0.8046], ["O", 0.838, 0.1831, 0.6526], ["O", 0.2993, 0.8229, 0.7886], ["O", 0.2453, 0.2169, 0.857], ["O", 0.6451, 0.6387, 0.7528], ["O", 0.5787, 0.4437, 0.8007], ["O", 0.8073, 0.6601, 0.9642], ["O", 0.479, 0.4772, 0.9623], ["Al", 0.9207, 0.1419, 0.7826], ["O", 0.8867, 0.6152, 0.856], ["Al", 0.4967, 0.3117, 0.9418], ["Al", 0.1014, 0.9248, 0.9371], ["Ti", 0.7635, 0.7621, 0.9359], ["O", 0.1763, 0.3488, 0.9629], ["O", 0.5496, 0.2598, 0.9091], ["O", 0.9769, 0.4817, 0.9631]]}, "definitions": "The barrier for holes is the channel's valence edge less the insulator's, and that for electrons is the insulator's conduction edge less the channel's. By our own rule, the glass's valence edge passes over one filled level for every 20 anions, which in oxides usually puts it 0.2 to 0.7 eV under the highest, and with nitrogen can put it further. Its conduction edge passes over up to as many empty levels that are spread over fewer than ten atoms.", "run_times": ["r²SCAN and HSE06 on the channel's crystal (8 atoms): 8 s on 16 vCPUs (Intel Xeon).", "melt, quench and vibrations of the glass with PET-MAD, 6 runs (125 atoms): 1,057 to 2,979 s each on 4 vCPUs (AMD EPYC, Intel Xeon).", "r²SCAN relaxation of the glass in the DFT code, 6 runs (125 atoms): 115 to 722 s each on 16 vCPUs (AMD EPYC, Intel Xeon).", "levels of the glass in the DFT code, once with HSE06 and twice with dielectric-dependent PBE0, 6 runs (125 atoms): 191 to 329 s each on 16 vCPUs (AMD EPYC).", "melt and quench of the insulator on the channel with PET-MAD, 10 runs (292 atoms): 1,363 to 2,437 s each on 16 vCPUs (AMD EPYC).", "r²SCAN relaxation of the stack in the DFT code, 10 runs (388 atoms): 156 to 417 s each on 16 vCPUs (AMD EPYC, Intel Xeon)."]}